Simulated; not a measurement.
{"formula": "KLiThS3", "space_group": "Cmcm", "property": "relaxed structure and formation energy", "method": {"name": "r²SCAN+rVV10", "program": "our DFT code"}, "notes": ["A learned potential took the relaxation's first steps, and DFT finished it. No distortion of lower symmetry was looked for, except any that an order of spins or orbitals brings, so the crystal may be unstable against one.", "The values with spin–orbit coupling rest on a further run, with no atom moved. All the others leave it out. In our tests on ThN and ThTe, the coupling raised the formation energy by 0.01 eV per atom in our DFT code, but by 0.06 and 0.03 in VASP.", "The hull is built from a list of measured and predicted phases of these elements, in the same method. Most of those were relaxed by a learned potential and then loosely by DFT, which in a few left the potential's cell as it was.", "In our tests the cohesive energies of Th to Cm missed by up to 1 eV per atom.", "A label such as S1 counts that element's sites, in the structure's order.", "The formation energy is relative to bcc K, bcc Li, fcc Th and orthorhombic S₈.", "Our list of phases has no other structure of this formula, so none was compared.", "Thorium has no stable isotope, so this crystal is radioactive.", "The gap in r²SCAN+rVV10 is typically 20 to 30% too narrow, by our tests."], "structure": {"cell": {"a": 4.178, "b": 13.432, "c": 10.776}, "sites": [["K", "4c", 0, 0.2586, 0.25], ["Li", "4c", 0, 0.5362, 0.25], ["Th", "4a", 0, 0, 0], ["S", "4c", 0, 0.9413, 0.25], ["S", "8f", 0, 0.3721, 0.5608]], "relaxed_in": "r²SCAN+rVV10", "before_relaxation": {"source": "a calculated one from the Open Quantum Materials Database", "space_group": "Cmcm", "cell": {"a": 4.188, "b": 13.845, "c": 10.779}, "sites": [["K", "4c", 0, 0.2574, 0.25], ["Li", "4c", 0, 0.5327, 0.25], ["Th", "4a", 0, 0, 0], ["S", "4c", 0, 0.9411, 0.25], ["S", "8f", 0, 0.3766, 0.5611]]}}, "values": {"formation_energy_eV_per_atom": -1.937, "energy_above_hull_meV_per_atom": 16, "cohesive_energy_eV_per_atom": 4.96, "band_gap_eV": 3.21, "gap_is_direct": false, "least_direct_gap_eV": 3.22, "density_g_per_cm3": 4.11, "volume_Å3_per_atom": 25.2, "magnetic_order": "none", "formation_energy_with_spin_orbit_eV_per_atom": -1.937, "band_gap_with_spin_orbit_eV": 3.17, "least_direct_gap_with_spin_orbit_eV": 3.22, "dimensions_of_bonding": 3, "is_polar": false, "nearest_neighbours_Å": {"Li–S": 2.38, "Th–S": 2.78, "K–S": 3.22}, "neighbours": {"K": "8 S (2 at 3.22, 4 at 3.41 and 2 at 3.68 Å) and 3 Li (2 at 3.65 and 1 at 3.73 Å) [1 more S at 4.26 Å]", "Li": "4 S (2 at 2.38 and 2 at 2.45 Å) [LiS₄ tetrahedron, angles 106 to 118°]", "Th": "6 S (4 at 2.78 and 2 at 2.81 Å) [ThS₆ octahedron, angles 83 to 97°]", "S1": "2 Li at 2.45 Å (117° apart), 2 Th at 2.81 Å and 2 K at 3.22 Å", "S2": "1 Li at 2.38 Å, 2 Th at 2.78 Å and 3 K (2 at 3.41 and 1 at 3.68 Å)"}, "shortest_distances_of_other_pairs_Å": {"Li–Th": 3.44}, "lowest_mixture_of_other_formulas": [{"formula": "K2ThS3", "space_group": "C2/m", "share_of_atoms": 0.5, "formation_energy_eV_per_atom": -1.986, "structure_is_from": "Alexandria"}, {"formula": "Li2S", "space_group": "Fm-3m", "share_of_atoms": 0.25, "formation_energy_eV_per_atom": -1.511, "structure_is_from": "the Materials Project"}, {"formula": "ThS2", "space_group": "Pnma", "share_of_atoms": 0.25, "formation_energy_eV_per_atom": -2.329, "structure_is_from": "the Materials Project"}], "energy_above_that_mixture_meV_per_atom": 16}, "notes_on_the_results": {"notes": ["Through its 4 S, Li shares edges with 4 Th, and corners with 2 Li (Li–S–Li 117°). Through its 6 S, Th shares edges with 4 Li and 2 Th, and corners with 2 Th (Th–S–Th 147°). That count leaves out K.", "No moments survive from a start with parallel spins.", "The band gap is indirect, from a point near k = (0.3, 1, 0.12) to the zone-boundary point k = (0, 1, 0). The least direct gap lies at the zone-boundary point k = (0, 1, 0). Here k is in the reciprocal axes of the conventional cell."], "on_the_method": {"known_error": "On compounds with a large volume per atom in our tests, it missed measured formation enthalpies by 0.06 eV per atom and volumes by 1.7% on average. Its competing phases and elements may have used any of our builds. Put on one zero, their energies agreed within 0.13 meV per atom in nine of ten, but about one magnetic run in fifty ended in another state."}}, "run_times": {"relaxation_and_ground_state": ["The learned potential PET-MAD, first guess at the structure, which DFT may not use (12 atoms): 12 s on 4 vCPUs (AMD EPYC).", "Our DFT code, r²SCAN+rVV10 single point, 3 runs (12 atoms): from 9 s (24 k-points) to 19 s (48 k-points, spin-polarised) on 4 vCPUs (Intel Xeon), summing to 41 s.", "Our DFT code, r²SCAN+rVV10 relaxation (12 atoms, 48 k-points, 7 steps): 6 s on 16 vCPUs (AMD EPYC).", "Our DFT code, r²SCAN+rVV10 single point with band energies (12 atoms, 48 k-points, bands at 53 k-points): 9 s on 16 vCPUs (Intel Xeon).", "Our DFT code, r²SCAN+rVV10 single point with band energies, 2 runs (12 atoms, 48 k-points): 13 s (bands at 19 k-points) and 14 s (bands at 15 k-points) on 4 vCPUs (Intel Xeon).", "Our DFT code, r²SCAN+rVV10+SOC single point with band energies (12 atoms, 24 k-points, bands at 11 k-points): 9 s on 16 vCPUs (Intel Xeon).", "Together these used 12 vCPU-minutes."]}}